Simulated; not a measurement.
{"material": "an amorphous solid of 54.8% PbO, 18.3% Bi₂O₃, 9.1% Al₂O₃, 17.8% SiO₂ by moles", "nominal_atomic_percent": {"Al": 6.09, "Bi": 12.17, "O": 57.53, "Pb": 18.27, "Si": 5.93}, "how_its_cells_were_made": "The learned potential PET-MAD-S 1.6 cooled 6 melts of about 99 atoms (starting temperature 3800 to 4300 K) at 83 to 94 K/ps, with its pressure corrected to DFT's, to 45% of their starting temperature, and then to 300 K in a few ps. VASP, in r²SCAN+rVV10 without spin, then relaxed each glass's atoms and volume at 0 K. Springs kept the hot anions from pairing. So fast a quench leaves more disorder than a real glass has, and the composition may really crystallise or unmix.", "cell": "Number 6 of 6. One cell's values scatter about the glass's.", "atoms_in_the_cell": {"Al": 6, "Bi": 12, "O": 58, "Pb": 19, "Si": 6}, "structure": {"method": "A learned potential's quench, last relaxed in r²SCAN+rVV10 by our DFT code.", "cubic_cell_side_angstrom": 12.011, "positions_angstrom": {"Al": [[9.38, 9.11, 3.9], [8.77, 4.06, 9.22], [2.77, 1.92, 6.5], [4.32, 0.12, 11.67], [9.01, 8.51, 0.46], [2.76, 4.73, 7.6]], "Bi": [[10.78, 5.79, 10.95], [0.69, 8.44, 0.44], [8.62, 1.24, 7.67], [6.31, 6.29, 3.22], [9.5, 1.1, 3.63], [1.86, 11.39, 1.51], [10.4, 11.25, 1.03], [4.59, 1.81, 2.43], [4.32, 6.17, 10.26], [8.98, 3.86, 1.34], [10.04, 10.29, 9.61], [1.16, 8.99, 8.8]], "O": [[5.24, 6.24, 1.46], [3.09, 7.01, 11.72], [7.61, 9.23, 11.71], [9.44, 3.28, 3.43], [2.71, 4.58, 4.28], [9.19, 3.37, 7.57], [10.28, 0.04, 8.24], [1.3, 2.0, 5.53], [8.95, 8.01, 7.27], [2.68, 11.43, 11.5], [4.79, 7.38, 4.02], [10.88, 4.62, 1.09], [4.88, 0.12, 4.19], [8.4, 2.21, 9.64], [3.98, 4.09, 10.67], [9.47, 1.92, 0.69], [6.68, 1.09, 2.12], [0.15, 9.22, 7.0], [1.47, 11.62, 4.36], [0.16, 10.56, 9.78], [5.9, 0.9, 7.39], [9.49, 4.09, 10.89], [10.78, 8.13, 4.42], [2.98, 3.86, 1.17], [2.97, 3.0, 7.9], [4.1, 2.63, 5.43], [7.04, 10.71, 9.49], [4.21, 11.89, 1.57], [6.61, 6.93, 6.61], [8.01, 8.33, 4.74], [2.45, 9.23, 1.37], [9.54, 11.87, 11.0], [2.9, 6.0, 8.77], [1.9, 2.44, 11.29], [10.36, 9.47, 11.78], [1.98, 6.98, 5.1], [5.39, 4.46, 4.05], [11.67, 1.34, 3.48], [2.17, 1.71, 2.95], [0.38, 7.24, 2.1], [4.39, 1.93, 0.09], [0.02, 0.46, 0.37], [1.35, 4.87, 6.56], [7.21, 4.89, 8.89], [9.08, 8.83, 2.17], [5.27, 8.87, 10.47], [3.09, 0.27, 6.9], [9.72, 5.73, 9.02], [9.23, 6.89, 11.81], [5.79, 11.09, 11.78], [4.14, 5.08, 6.41], [0.04, 10.03, 1.72], [9.71, 10.77, 4.4], [8.75, 5.87, 5.69], [11.62, 7.76, 9.33], [9.78, 1.46, 5.66], [4.35, 0.53, 9.85], [0.15, 5.18, 4.18]], "Pb": [[0.6, 2.79, 1.44], [4.54, 8.53, 0.72], [10.68, 1.86, 10.69], [7.12, 4.6, 6.64], [11.29, 11.25, 6.09], [6.18, 10.99, 2.43], [7.87, 7.09, 9.23], [10.55, 6.27, 3.02], [7.56, 1.09, 11.52], [11.03, 7.0, 7.19], [6.18, 1.5, 5.32], [10.62, 3.67, 5.6], [5.11, 2.51, 8.97], [1.74, 0.59, 9.85], [5.05, 11.06, 8.28], [4.27, 7.5, 6.12], [3.35, 10.86, 5.28], [0.86, 8.7, 3.99], [2.97, 5.95, 1.99]], "Si": [[4.12, 4.22, 5.01], [3.28, 3.13, 11.77], [1.48, 5.45, 5.04], [8.1, 7.36, 6.03], [6.47, 9.93, 10.8], [1.16, 1.2, 4.12]]}}, "density": {"method": "The volume that VASP's r²SCAN+rVV10 gave after the learned potential's quench.", "known_error": "It was 4% from the measured density (root mean square) in 45 oxide glasses and dense films.", "g_per_cm3": 7.38}, "thermal_conductivity": {"method": "Calculated by the harmonic theory of Allen and Feldman, in r²SCAN+rVV10 without spin, by our plane-wave PAW DFT code. That relaxed the cell's atoms again at its volume, to 0.003 eV/Å, and found its force constants by perturbation theory, at 500 eV and Γ. They were interpolated to 4×4×4 wavevectors, with the long-ranged forces of the Born charges. A mode's diffusivity sums its couplings to the others by the heat flux, and we gave that sum's delta function a Gaussian's standard deviation of 0.85 meV, which is four spacings of the lower half of the modes. The modes have Bose–Einstein statistics, and the structure is frozen at every temperature. Anharmonicity, the long free paths of sound waves, any electrons' heat and a film's interfaces are left out.", "known_error": "It usually reads low, and it failed its check on films. For about 55 bulk oxide glasses at room temperature, it gave a median 0.8 of the measured value, and 0.65 to 1.1 for eight in ten. About a quarter of those were measured as diffusivities, which we multiplied by our own heat capacities. For 19 oxide and nitride films the median was 0.8 too, but that range was 0.5 to 1.6, and it predicted the changes between one laboratory's films no better than assuming none. In–Zn and In–Ga–Zn oxides read 0.45 to 0.75, and no oxide of Hf or Zr could be checked. Other temperatures are nearly unchecked, and the cold values can be much lower still, as Si₃N₄'s was at 100 K.", "cautions": ["Some of these results are doubtful; see the notes after them."], "at_300_k_w_per_m_k": 0.415, "along_x_y_and_z_at_300_k_w_per_m_k": [0.353, 0.419, 0.474], "by_temperature_w_per_m_k": {"100 K": 0.245, "150 K": 0.313, "200 K": 0.361, "250 K": 0.393, "300 K": 0.415, "400 K": 0.442, "500 K": 0.456, "600 K": 0.465}, "notes_on_the_results": {"cautions": ["In this cell, some interpolated modes away from Γ are imaginary, and are left out."]}}, "dielectric_response": {"method": "Perturbation theory in r²SCAN+rVV10 by our DFT code, on a shifted 2×2×2 mesh, with the ions' part from the harmonic modes at Γ. One soft mode can dominate that part in a cell.", "known_error": "These weren't themselves checked against measurements. In 356 oxide cells both constants were a median 2% above those of a method in VASP, whose static constant erred by about 25% against measured oxides. That one was 1.6 to 1.8 times too high for five of nine films with much La or Zr, and only 0.4 to 0.6 of the four highest measured constants, those of Nb₂O₅, SrTa₂O₆, LaLuO₃ and a bismuth borate.", "electronic_dielectric_constant": 4.53, "static_dielectric_constant": 25.8, "mean_born_charges_e": {"Al": 2.88, "Bi": 3.57, "O": -2.33, "Pb": 2.95, "Si": 3.2}}, "run_times": ["r²SCAN+rVV10 relaxation, perturbation theory with a field and Allen–Feldman sums in our DFT code (101 atoms): 837 s on 16 vCPUs (AMD EPYC)."]}